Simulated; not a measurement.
{"formula": "SrDy2Al2O7", "space_group": "I4/mmm", "property": "orbital make-up of the electronic states", "method": {"name": "r²SCAN, with Löwdin's projections of the states", "program": "our DFT code", "known_error": "In our tests on 61 crystals, our DFT code and VASP agreed within 0.05 eV on a centre and 1 point on a share nine times in ten, but another choice of orbitals often changes a share by 10 to 60% of itself, and typically moves a centre by 0.1 eV, or by 0.3 for an early metal's d and 0.7 for a metal's p."}, "notes": ["Our DFT code projects the states on free atoms' orbitals, made orthogonal by Löwdin's method, and our own script averages over energy, so counts and shares are approximate.", "A shell's centre is the mean energy of the middle 80% of its filled states, over all its element's atoms, and its marks are the means around their 10% and 90% points. Its count includes its share of the bonds, so a formally empty shell has one too.", "What a shell has below the lowest energy that is counted, as in the 2s bands of N, O and F, is left out, so its count can be short.", "Energies are from the valence-band top, and states are counted down to −12 eV. A shell may have gaps between its marks, so its centre is a mean and needn't be a level. Weight in a distant band can pull a mark far out, and the centre too.", "The shares of the highest filled and the lowest empty state are means over any states that are degenerate with them. Those within 0.3 eV can differ, since a flatter band nearby can outweigh that state.", "The rest of the states lies in shells that aren't named, such as most elements' outer s, or in no orbital, as between the atoms. Most metals' empty p shells aren't projected on, so their neighbours' counts and shares take in part of that weight.", "The empty d shell of Sr is projected on for the shares, and not for the counts.", "The d shells of Sr and Dy are wide enough to take in part of the neighbours' states, so their weight in the filled states can be too high.", "The remaining notes are on the crystal's structure and ground state.", "Dy is calculated as trivalent, with its 4f electrons held in the core, so their moment and levels are left out. Its PAW file is pslibrary's, regenerated with an added f projector that was set by agreement with VASP.", "The gap in r²SCAN is usually too narrow, but the 4f levels that are left out, above all Pr's and Tb's, can really lie inside a wide gap, and make the real one narrower still."], "values": {"filled_shells": {"Dy 5d": {"electrons_per_atom": 1.2, "centre_eV": -2.56, "lower_mark_eV": -4.6, "upper_mark_eV": -1.0}, "Al 3p": {"electrons_per_atom": 0.7, "centre_eV": -3.89, "lower_mark_eV": -5.4, "upper_mark_eV": -1.9}, "O 2p": {"electrons_per_atom": 5.1, "centre_eV": -2.16, "lower_mark_eV": -4.7, "upper_mark_eV": -0.5}}, "shares_within_0.3_eV_of_the_valence_band_top_percent": {"O 2p": 95, "Dy 5d": 3, "Sr 4d": 1, "the rest": 2}, "shares_within_0.3_eV_of_the_conduction_band_bottom_percent": {"Dy 5d": 69, "Sr 4d": 14, "O 2p": 9, "the rest": 8}, "shares_of_the_highest_filled_state_percent": {"O 2p": 97, "Dy 5d": 2, "the rest": 1}, "shares_of_the_lowest_empty_state_percent": {"Dy 5d": 68, "Sr 4d": 18, "O 2p": 6, "the rest": 8}}, "structure": {"cell": {"a": 3.689, "c": 19.473}, "sites": [["Sr", "2a", 0, 0, 0], ["Dy", "4e", 0, 0, 0.1816], ["Al", "4e", 0, 0, 0.4036], ["O", "2b", 0, 0, 0.5], ["O", "4e", 0, 0, 0.2952], ["O", "8g", 0, 0.5, 0.1059]], "relaxed_in": "r²SCAN", "starting_structure": "a calculated one from the Open Quantum Materials Database"}, "ground_state": {"method": "r²SCAN", "program": "our DFT code", "energy_above_hull_meV_per_atom": 0, "magnetic_order_without_4f_moments": "none"}, "run_times": {"this_property": ["Our DFT code, r²SCAN single point with density of states, 2 runs (12 atoms, 7×7×7 k-mesh, 15×15×15 k-mesh for the density of states): 14 to 15 s each on 16 vCPUs (AMD EPYC).", "Of these, the runs added for the analysis of the shells (methods run: r²SCAN) used 3.7 vCPU-minutes.", "Of these, the runs added for the analysis of the band edges (methods run: r²SCAN) used 4.0 vCPU-minutes.", "A calculation may also rest on runs that weren't added for it."]}}